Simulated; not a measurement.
{"formula": "HgZnSe2", "space_group": "Pna2_1", "property": "surface energy and band edges", "of": {"face": "(1 1 0)", "terminations": ["Hg, with Se at 0.13 Å beneath it as cut", "HgSe, with HgSe at 0.43 Å beneath it as cut"]}, "method": {"name": "r²SCAN+rVV10 on a slab, with HSE06 for the band edges that are marked so", "program": "dft", "known_error": "In our tests on ten faces, ionisation energies were on average 0.4 eV off in HSE06 and 0.8 in r²SCAN, and up to 1.1 and 1.7 too low (MgO), and seven faces' affinities 0.3 and 0.4 eV off on average, and up to 0.9 and 1.2; the surface energy is untested."}, "notes": ["The cut breaks 5.3 Hg–Se (2.66 Å) and 2.7 Zn–Se (2.44 Å) bonds per nm², for the two new faces together.", "The slab's two sides differ, so its energy and stress are their means, and any pair of numbers is in the order of the terminations.", "The slab is bare and stoichiometric. A learned potential (PET-OMat) chose its cut and starting positions, from which r²SCAN+rVV10 relaxed it, with its middle held. A reconstruction may have been missed.", "The values leave out spin–orbit coupling.", "The remaining notes are on the crystal's structure and ground state.", "Without spin–orbit coupling, a narrow gap in r²SCAN+rVV10 of a compound of Sb, Te, Hg or Tl can be too wide as well as too narrow."], "values": {"mean_surface_energy_J_per_m2": 0.36, "ionisation_energy_eV": [5.67, 5.59], "electron_affinity_eV": [5.16, 5.08], "ionisation_energy_hse06_eV": [5.97, 5.88], "electron_affinity_hse06_eV": [4.9, 4.81], "mean_tensile_surface_stress_averaged_over_directions_N_per_m": 0.2, "outer_atoms_move_out_from_slab_middle_A": [{"Hg": -0.59}, {"Hg": -0.53, "Se": 0.13}]}, "structure": {"cell": {"a": 7.162, "b": 8.323, "c": 6.83}, "sites": [["Hg", "4a", 0.0875, 0.1241, 0], ["Zn", "4a", 0.0788, 0.6255, 0.0027], ["Se", "4a", 0.0678, 0.6113, 0.6452], ["Se", "4a", 0.0963, 0.1387, 0.6113]], "relaxed_in": "r²SCAN+rVV10", "starting_structure": "a calculated one from the Alexandria database", "slab": {"atoms": 48, "thickness_A": 16.3, "surface_cell": {"a": 6.83, "b": 10.98, "gamma": 90.0}}}, "ground_state": {"method": "r²SCAN+rVV10", "program": "dft", "energy_above_hull_meV_per_atom": 20, "magnetic_order": "none"}, "notes_on_the_results": {"notes": ["Another cut of this face gives 0.41 J/m², as the mean of its two sides."]}, "run_times": {"this_property": ["The learned potential PET-OMat, first guess at the structure, which DFT may not use (16 atoms): 7 s on 4 vCPUs (AMD EPYC).", "The learned potential PET-OMat, screening and relaxations of candidate slabs, 3 runs (at most 128 atoms): from 48 s (1 face) to 7.0 min (13 faces) on 16 vCPUs (AMD EPYC), summing to 8.8 min.", "r²SCAN+rVV10 relaxation in a fixed cell, 8 runs (cell with vacuum): from 59 s (32 atoms, 16 k-points, 4 steps) to 2.2 min (48 atoms, 12 k-points, 7 steps) on 16 vCPUs (AMD EPYC), summing to 10 min.", "r²SCAN+rVV10 single point, 17 runs: from 10 s (16 atoms, 100 k-points) to 69 s (48 atoms, 15 k-points, cell with vacuum) on 16 vCPUs (AMD EPYC), summing to 10 min.", "r²SCAN+rVV10 single point with band energies, 4 runs (48 atoms, cell with vacuum): from 1.8 min (15 k-points, bands at 17 k-points) to 2.2 min (20 k-points, bands at 20 k-points) on 16 vCPUs (AMD EPYC), summing to 7.6 min.", "r²SCAN+rVV10 single point with band energies (16 atoms, 54 k-points, bands at 1 k-point): 23 s on 4 vCPUs (AMD EPYC).", "HSE06 single point (16 atoms, 54 k-points): 32 s on 32 vCPUs (AMD EPYC).", "HSE06 single point, 4 runs (32 atoms, cell with vacuum): from 1.8 min to 2.2 min (both of those: 6 k-points) on 16 vCPUs (AMD EPYC), summing to 8.2 min.", "Together these used 12 vCPU-hours.", "These runs were for 4 cuts of its faces together."]}}